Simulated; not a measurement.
{"formula": "RbTlSnF6", "space_group": "P-31c", "property": "refractive index and optical absorption", "method": {"name": "r²SCAN by independent particles, moved to HSE06's gap, without excitons, local fields, phonons or spin–orbit coupling", "program": "dft", "known_error": "In our tests on 54 crystals with direct gaps over 1.2 eV, it missed the refractive index measured below the gap by 3% on average, while Abbe numbers were about a quarter too high, and absorption near the edge was often only half the measured."}, "notes": ["If p, d or f levels of Tl form a band edge, spin–orbit coupling mixes them, which can shrink the spread between polarisations.", "The onsets share the error of HSE06's gap. In our tests on ten halides of Tl or Pb, HSE06 without spin–orbit coupling missed the measured gap by 0.3 eV on average, either way.", "In our tests on five halides of Tl or Pb, HSE06's gap with the coupling was 0.4 to 1.0 eV narrower than the measured one.", "The remaining notes are on the crystal's structure and ground state.", "Without spin–orbit coupling, the gap in r²SCAN of a halide of Tl or Pb is typically about 10% too narrow.", "With spin–orbit coupling a gap in r²SCAN is usually too narrow, so it needn't be nearer the real one than the gap without."], "caution": "Some of these results are doubtful; see the notes after them.", "structure": {"cell": {"a": 6.78, "c": 8.451}, "sites": [["Rb", "2c", "1/3", "2/3", 0.25], ["Tl", "2b", 0, 0, 0], ["Sn", "2d", "2/3", "1/3", 0.25], ["F", "12i", 0.0959, 0.421, 0.6189]], "relaxed_in": "r²SCAN", "starting_structure": "a calculated one from the Alexandria database"}, "values": {"refractive_index_at_long_wavelengths": 1.56, "electronic_permittivity": 2.43, "refractive_index_at_589_nm": 1.58, "refractive_index_at_589_nm_by_polarisation": {"across c": 1.57, "along c": 1.59}, "birefringence_at_long_wavelengths": 0.006, "birefringence_at_589_nm": 0.012, "abbe_number": 39, "onset_of_direct_absorption_at_1_per_μm_eV": 5.29, "onset_above_band_gap_eV": 0.1, "onset_of_direct_absorption_at_10_per_μm_eV": 5.43, "direct_absorption_at_589_nm_per_μm": 0, "efficiency_of_an_ideal_solar_cell_0.5_μm_thick_by_direct_absorption_percent": 0.0}, "ground_state": {"method": "r²SCAN", "program": "dft", "energy_above_hull_meV_per_atom": 36, "magnetic_order": "none"}, "notes_on_the_results": {"notes": ["Every transition is moved up by 0.74 eV, which makes the least direct gap 5.29 eV, as in HSE06. The band gap in HSE06 is 5.18 eV, and without phonons nothing is absorbed between the two.", "The transition across r²SCAN's least direct gap, at Γ, is allowed: its Kane energy 2|p|²/m is 2.47 eV, as a mean over polarisations (0.00 across c and 7.4 along c).", "Some polarisation reaches 1 per μm at 5.29 eV, and at 5.85 eV all of them do, a spread of 0.57 eV. By axis, it is first reached at 5.85 eV across c and 5.29 eV along c.", "Up to 12 eV, the mean ε₂, smoothed by 0.1 eV, has peaks of 1.3 at 5.6 eV, 1.9 at 6.5 eV, 3.2 at 8.5 eV and 1.5 at 10.3 eV.", "Spin–orbit coupling, which is left out, narrows the least direct gap by 0.17 eV, and may move the onsets by as much."]}, "run_times": {"this_property": ["HSE06 single point with band energies (18 atoms, 3×3×3 k-mesh, bands at 4 k-points): 38 s on 16 vCPUs (Intel Xeon).", "r²SCAN single point with independent-particle optics (18 atoms, 4×4×4 k-mesh, 144 bands, k·p interpolation between the k-points): 45 s on 4 vCPUs (AMD EPYC).", "r²SCAN single point with independent-particle optics (18 atoms, 4×4×4 k-mesh, 1 k-point for the optics, 40 empty bands): 31 s on 4 vCPUs (Intel Xeon).", "Together these used 15 vCPU-minutes."]}}